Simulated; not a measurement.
{"material": "amorphous In₁₉Sb₁₉Ge₁₃Se₄₉", "nominal_atomic_percent": {"Ge": 13.0, "In": 19.0, "Sb": 19.0, "Se": 49.0}, "how_its_cells_were_made": "A learned potential (a NEP) cooled 6 melts of about 100 atoms (starting temperature 1200 K) at 0.7 to 2.1 K/ps, under 0.3 GPa, and another, PET-MAD, annealed them. VASP, in r²SCAN+rVV10 without spin, then relaxed each glass's atoms and volume at 0 K. The melts were cooled under a load, which was chosen to bring six trial glasses near their measured densities. So fast a quench leaves more disorder than a real glass has, and the composition may really crystallise or unmix.", "cell": "Number 2 of 6. One cell's values scatter about the glass's.", "atoms_in_the_cell": {"Ge": 13, "In": 19, "Sb": 19, "Se": 49}, "structure": {"method": "A learned potential's quench, last relaxed in r²SCAN+rVV10 by our DFT code.", "cubic_cell_side_angstrom": 14.26, "positions_angstrom": {"Ge": [[12.76, 6.23, 9.9], [7.79, 8.56, 0.23], [3.23, 0.9, 4.75], [2.63, 11.8, 2.55], [12.65, 0.86, 5.09], [1.48, 10.73, 12.05], [12.44, 2.35, 11.5], [13.54, 12.95, 1.95], [1.38, 8.6, 2.43], [9.83, 6.76, 12.35], [5.75, 0.34, 2.06], [11.7, 5.06, 7.96], [10.72, 1.62, 13.24]], "In": [[5.06, 11.38, 14.04], [12.48, 12.37, 10.85], [9.06, 5.61, 5.2], [1.2, 14.18, 10.04], [6.3, 5.39, 12.79], [9.66, 10.12, 11.32], [13.07, 4.13, 1.16], [4.49, 2.11, 11.86], [1.55, 10.79, 8.06], [10.9, 1.52, 9.43], [0.73, 1.63, 4.01], [12.37, 10.69, 0.59], [2.57, 4.71, 2.57], [0.16, 7.38, 13.11], [13.15, 10.83, 5.15], [7.85, 4.97, 9.13], [8.51, 13.18, 14.04], [11.09, 14.21, 7.08], [4.58, 7.81, 0.28]], "Sb": [[2.18, 6.14, 8.11], [1.88, 1.81, 14.04], [8.54, 6.29, 1.49], [2.6, 4.06, 6.17], [4.29, 0.74, 8.12], [4.68, 6.01, 9.53], [7.29, 9.93, 9.37], [5.65, 13.44, 10.64], [12.88, 8.87, 9.36], [9.44, 1.73, 3.38], [13.38, 7.44, 3.49], [6.33, 12.25, 8.02], [8.09, 0.86, 10.35], [3.94, 11.17, 6.6], [8.68, 8.92, 7.08], [4.6, 8.92, 9.47], [9.39, 11.95, 4.48], [5.02, 2.55, 6.04], [0.54, 4.43, 9.78]], "Se": [[8.19, 1.43, 12.95], [14.21, 1.1, 1.46], [2.53, 2.11, 9.55], [4.37, 13.8, 0.11], [0.65, 12.54, 4.05], [2.9, 12.37, 10.77], [13.52, 3.48, 7.69], [12.47, 6.77, 1.13], [11.35, 2.88, 4.62], [0.53, 3.95, 13.47], [7.34, 10.49, 5.48], [11.89, 9.57, 3.23], [3.65, 9.62, 12.67], [9.48, 10.12, 13.99], [3.83, 5.69, 4.56], [8.72, 0.01, 5.56], [6.0, 5.51, 1.12], [1.23, 8.99, 10.03], [4.49, 13.28, 3.86], [10.02, 12.43, 10.16], [6.0, 9.63, 1.58], [7.02, 11.83, 12.3], [0.19, 9.08, 6.48], [11.06, 13.59, 13.95], [13.87, 12.67, 8.56], [10.64, 3.2, 0.81], [4.43, 8.6, 6.93], [8.47, 7.65, 3.6], [11.66, 13.77, 3.29], [8.53, 4.68, 11.67], [6.57, 8.02, 12.48], [11.34, 6.48, 6.12], [7.87, 3.76, 3.87], [3.68, 2.74, 1.38], [7.52, 12.8, 2.09], [3.15, 9.63, 3.64], [0.81, 10.01, 0.63], [2.27, 6.78, 0.97], [7.3, 6.55, 7.04], [0.15, 4.25, 3.45], [9.79, 3.61, 7.95], [6.39, 2.7, 9.5], [12.44, 9.91, 11.87], [13.72, 0.13, 12.0], [2.33, 14.01, 6.71], [11.94, 5.5, 12.03], [3.87, 5.25, 11.88], [11.03, 11.54, 6.59], [9.84, 7.76, 10.07]]}}, "density": {"method": "The volume that VASP's r²SCAN+rVV10 gave after the learned potential's quench.", "known_error": "It was about 4% under the measured density in 32 chalcogenide glasses and films.", "g_per_cm3": 5.33}, "thermal_conductivity": {"method": "Calculated by the harmonic theory of Allen and Feldman, in r²SCAN+rVV10 without spin, by our plane-wave PAW DFT code. That relaxed the cell's atoms again at its volume, to 0.003 eV/Å, and found its force constants by perturbation theory, at 300 eV and Γ. They were interpolated to 4×4×4 wavevectors, with the long-ranged forces of the Born charges. A mode's diffusivity sums its couplings to the others by the heat flux, and we gave that sum's delta function a Gaussian's standard deviation of 0.36 meV, which is four spacings of the lower half of the modes. The modes have Bose–Einstein statistics, and the structure is frozen at every temperature. Anharmonicity, the long free paths of sound waves, any electrons' heat and a film's interfaces are left out.", "known_error": "It usually reads low, and it failed its check on changes. For about 35 chalcogenide glasses and films at room temperature, it gave a median of about 0.75 of the measured value, and 0.6 to 1.15 for eight in ten. Most bulk selenides read about 0.7, as did Ge₂Sb₂Te₅, the best-measured film, while one laboratory's films and two Te-rich glasses mostly read high. It followed the changes among bulk Ge–Ga–Se glasses, but among like tellurides it did worse than assuming none. Other temperatures are unchecked, and many such glasses soften or crystallise below 600 K.", "at_300_k_w_per_m_k": 0.18, "along_x_y_and_z_at_300_k_w_per_m_k": [0.193, 0.186, 0.162], "by_temperature_w_per_m_k": {"100 K": 0.162, "150 K": 0.173, "200 K": 0.177, "250 K": 0.179, "300 K": 0.18, "400 K": 0.181, "500 K": 0.182, "600 K": 0.182}}, "dielectric_response": {"method": "Perturbation theory in r²SCAN+rVV10 by our DFT code, on one shifted k-point, with the ions' part from the harmonic modes at Γ. One soft mode can dominate that part in a cell.", "known_error": "These weren't checked against measurements, and defect levels in a quenched cell's gap can inflate them. In 99 chalcogenide cells the electronic constant was a median 6% above that of a method in VASP, and the static one 9%. In this cell, the program warned that the k-points may be too few for this response.", "electronic_dielectric_constant": 12.7, "static_dielectric_constant": 25.6, "mean_born_charges_e": {"Ge": 1.95, "In": 2.84, "Sb": 1.76, "Se": -2.3}}, "notes_on_the_results": {"remarks": ["3 of the 6 melts showed Bragg peaks at first, and ended amorphous only when cooled again, faster."]}, "run_times": ["r²SCAN+rVV10 relaxation, perturbation theory with a field and Allen–Feldman sums in our DFT code (100 atoms): 1,179 s on 16 vCPUs (AMD EPYC)."]}